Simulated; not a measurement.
{"formula": "HfCr6Ge6", "space_group": "Amm2", "property": "altermagnetism and spin splitting", "method": {"name": "r²SCAN", "program": "dft", "known_error": "Its classing of a given order agreed with a second analysis for all 137 antiferromagnets in our tests, so it is as sure as the calculated order and structure."}, "notes": ["The values leave out spin–orbit coupling.", "The remaining notes are on the crystal's structure and ground state.", "r²SCAN puts the magnetic metals Cr, Fe and Co too low in energy beside many of their compounds, so one that has been made can seem unstable, most of all where that element is among its competing phases.", "A non-collinear magnetic order, of which none was calculated, may be lower.", "r²SCAN can give a metal moments that are too large, or that the real one lacks, and can choose the wrong order."], "structure": {"cell": {"a": 8.253, "b": 9.136, "c": 5.152}, "sites": [["Hf", "2a", 0, 0, 0], ["Cr", "4c", 0.2487, 0, 0.486], ["Cr", "8f", 0.2501, 0.2435, 0.2668], ["Ge", "4c", 0.3408, 0, 0.984], ["Ge", "4d", 0, 0.1637, 0.5146], ["Ge", "4e", 0.5, 0.1618, 0.5175]], "relaxed_in": "r²SCAN", "starting_structure": "a calculated one, made by putting other elements into a structure from the Materials Project or the Crystallography Open Database and relaxing it with the learned potential PET-OMat"}, "values": {"is_altermagnet": false, "largest_spin_moment_within_a_sphere_μB": 2.48}, "ground_state": {"method": "r²SCAN", "program": "dft", "energy_above_hull_meV_per_atom": 14, "magnetic_order": "antiferromagnetic"}, "notes_on_the_results": {"notes": ["In the calculated order, spins are opposed in all of the Cr1–Cr2 pairs at 2.50 Å and in all of the Cr2–Cr2 pairs at 2.58 Å. An element's sites are numbered as they come in the structure. The real crystal's pattern can be another.", "It isn't an altermagnet, since a translation takes one spin's atoms to the other's, which makes the two spins' bands the same at every k-point. None of the orders that were searched is one.", "The remaining notes are on the crystal's structure and ground state.", "The crystal's relaxation began in space group P6/mmm with 13 atoms in the primitive cell, and didn't keep that symmetry."]}}